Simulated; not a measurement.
{"formula": "InAs", "space_group": "F-43m", "property": "the cohesive energy, and the share of it that comes from correlation", "method": {"name": "AFQMC on cohesion, starting from the crystal as relaxed in r²SCAN+rVV10", "program": "Our DFT code; VASP 6.6.1", "as_run": ["Our DFT code calculated the energy by auxiliary-field quantum Monte Carlo (AFQMC) for the structure that r²SCAN+rVV10 relaxed, in a supercell of 8 atoms at one k-point, with a basis made from PBEsol's orbitals. VASP carried it to the infinite crystal by the random-phase approximation (RPA) on Hartree–Fock orbitals."], "by_quantity": ["cohesive energy: AFQMC"], "in_general": "Auxiliary-field quantum Monte Carlo (AFQMC), without a constraint, in a supercell of up to 168 electrons, carried to the infinite crystal by Hartree–Fock and the random-phase approximation (RPA). It leaves out vibrations and spin–orbit coupling. Our DFT code does the random walk, with harder atomic datasets than a ground state's, at their own cutoff. VASP gives Hartree–Fock and the RPA. Our own scripts choose the supercells, extrapolate in the basis and the k-mesh, and add the parts.", "caveats": ["The error is judged from tests against measurements, the walk's noise and the supercell's shape."]}, "notes": ["Our DFT code calculated the energy by auxiliary-field quantum Monte Carlo (AFQMC) for the structure that r²SCAN+rVV10 relaxed, in a supercell of 8 atoms at one k-point, with a basis made from PBEsol's orbitals. VASP carried it to the infinite crystal by the random-phase approximation (RPA) on Hartree–Fock orbitals.", "All of these leave out spin–orbit coupling, which lowers a free atom of In. That would make a measured cohesive energy lower by up to 0.10 eV per atom, which the error doesn't include.", "The error is judged from tests against measurements, the walk's noise and the supercell's shape. Much of it cancels between two forms of one formula, whose corrections have differed by about 0.02 eV per atom in our runs. The walk had 234 orbitals, and was carried to a complete basis by walking with more for each electron in a cell of 2 atoms."], "caution": "Some of these results are doubtful; see the notes after them.", "values": {"cohesive_energy_by_AFQMC_in_eV_per_atom": 3.1, "correction_by_AFQMC_to_the_cohesive_energy_in_eV_per_atom": -0.11, "share_of_the_cohesive_energy_that_comes_from_correlation_in_%": 50}, "structure": {"cell": {"a": 6.083}, "sites": [["In", "4a", 0, 0, 0], ["As", "4c", 0.25, 0.25, 0.25]], "relaxed_in": "r²SCAN+rVV10", "starting_structure": "a measured one from the Crystallography Open Database"}, "notes_on_the_results": {"notes": ["Cohesive energy by AFQMC: 3.10 ± 0.10 eV per atom, from free atoms that are calculated in the same way, without zero-point motion.", "r²SCAN+rVV10 itself gives 3.21 eV per atom, so the correction by AFQMC is −0.11 ± 0.10.", "That correction is under twice its error, so it doesn't quite settle whether the two methods disagree.", "On the same structure, Hartree–Fock gives 1.54 eV per atom, and with the RPA's correlation on its orbitals it gives 2.70. The walk adds 0.40 to that, since the RPA overstates the free atoms' correlation more than the crystal's. So correlation gives 50 ± 1% of the cohesive energy."], "on_the_method": {"uncertainty_of_the_calculation": {"cohesive energy": "0.1 eV per atom"}}}, "run_times": {"this_calculation": ["Our DFT code, PBEsol ground state (2 atoms, 4×4×4 k-mesh): 2 s on 4 vCPUs (Intel Xeon).", "Our DFT code, free-projection AFQMC energy with its PBEsol orbitals (8 atoms, 1 k-point, 72 correlated electrons, 234 orbitals, statistical error of 0.7 meV per atom): 11 min on 32 vCPUs (Intel Xeon).", "Our DFT code, free-projection AFQMC energy with its PBEsol orbitals, 3 runs (2 atoms, 1 k-point, 18 correlated electrons): from 19 s (59 orbitals, statistical error of 1.4 meV per atom) to 3.9 min (207 orbitals, statistical error of 1.5 meV per atom) on 16 vCPUs (Intel Xeon), summing to 5.4 min."]}}